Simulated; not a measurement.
{"formula": "CsClO2", "space_group": "Cmcm", "property": "electric field gradients and quadrupole couplings", "method": {"name": "r²SCAN", "program": "dft", "known_error": "In our tests on 74 crystals, 83 quadrupole couplings of various elements lay typically 10% from the measured ones, and within 25% four times in five, though small ones can be far off."}, "notes": ["The gradients are for atoms at rest. Vzz is the tensor's principal value of largest size. A coupling is the size of eQVzz/h, for the isotope's tabulated quadrupole moment Q (Stone, IAEA, INDC(NDS)-0833, 2021).", "The remaining notes are on the crystal's structure and ground state.", "The gap in r²SCAN is typically 20 to 30% too narrow, by our tests."], "values": {"sites": {"Cs": {"Vzz_1e21_V_per_m2": -5.72, "asymmetry": 0.6, "isotope": "133Cs", "quadrupole_coupling_size_MHz": 0.474, "highest_NQR_line_MHz": 0.098}, "Cl": {"Vzz_1e21_V_per_m2": -48.7, "asymmetry": 0.5, "Vzz_axis": "along c", "isotope": "35Cl", "quadrupole_coupling_size_MHz": 96.1, "highest_NQR_line_MHz": 50.0}, "O": {"Vzz_1e21_V_per_m2": 24.6, "asymmetry": 0.4, "isotope": "17O", "quadrupole_coupling_size_MHz": 15.2, "highest_NQR_line_MHz": 4.44}}}, "structure": {"cell": {"a": 6.571, "b": 6.642, "c": 8.469}, "sites": [["Cs", "4a", 0, 0, 0], ["Cl", "4c", 0, 0.4667, 0.25], ["O", "8g", 0.1951, 0.3298, 0.25]], "relaxed_in": "r²SCAN", "starting_structure": "a calculated one from the Materials Project"}, "ground_state": {"method": "r²SCAN", "program": "dft", "energy_above_hull_meV_per_atom": 358, "magnetic_order": "none"}, "notes_on_the_results": {"notes": ["By Löwdin's projections, Cl's p orbital along the axis of Vzz holds 1.95 electrons, and the two across it 1.10 each on average. These counts move charge from anions to cations, so they compare only between sites with like neighbours, and to about 0.03 electron. In our tests such counts followed large changes of a gradient, but not always those of about 10%."]}, "run_times": {"this_property": ["r²SCAN single point with electric field gradients (8 atoms, 192 k-points): 8 s on 4 vCPUs (AMD EPYC).", "r²SCAN single point (8 atoms, 192 k-points): 10 s on 4 vCPUs (Intel Xeon).", "Together these used 72 vCPU-seconds."]}}